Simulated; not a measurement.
{"formula": "In2Bi", "space_group": "P6_3/mmc", "property": "electron–phonon coupling and superconductivity", "method": {"name": "An attempt at harmonic phonons and their coupling to the electrons by linear response in PBEsol, with spin–orbit coupling", "program": "dft", "known_error": "In our tests on 11 heavy superconductors it gave 0.4 to 3.4 times the measured transition temperatures, and typically 0.8 times."}, "notes": ["The second relaxation and the linear response have no dispersion forces.", "The second relaxation has no spin–orbit coupling.", "It's in PBEsol since we don't run r²SCAN's linear response with spin–orbit coupling."], "caution": "The crystal's structure or ground state is in some doubt; see the notes after the results.", "structure": {"cell": {"a": 5.494, "c": 6.492}, "sites": [["In", "2a", 0, 0, 0], ["In", "2c", "1/3", "2/3", 0.25], ["Bi", "2d", "1/3", "2/3", 0.75]], "relaxed_in": "r²SCAN+rVV10", "starting_structure": "a calculated one from the Materials Project"}, "values": {"electron_phonon_coupling_lambda": null, "superconducting_temperature_K": null}, "measured": ["The measured electron–phonon coupling is 1.4 (quoted by Gandhi and Wu, Scientific Reports, 2017).", "The measured superconducting critical temperature is 5.9 K, by SQUID magnetometry, on a single crystal (Kuang et al., arXiv:2105.11850, 2021).", "The measured Sommerfeld coefficient is 10.62 mJ/K² per mole of formula units, at a low temperature, by relaxation calorimetry, on a polycrystal (Gangwar et al., arXiv:2610.22917, 2026).", "The coupling isn't measured directly. It is fitted to a tunnelling spectrum, or worked out from the critical temperature with an assumed Coulomb repulsion.", "A measured coefficient includes the enhancement of the electrons' mass by phonons and by spin fluctuations."], "ground_state": {"method": "r²SCAN+rVV10", "program": "dft", "energy_above_hull_meV_per_atom": 48, "magnetic_order": "none"}, "notes_on_the_results": {"notes": ["No value is given. In PBEsol it has an imaginary harmonic phonon, of 1.2i meV at Γ, which is small enough to be an error of the meshes or the functional. In that phonon, In has 63% of the atoms' mean square displacement and Bi 37%. That displacement is 100% along c. Of the mean square motion between In and its nearest neighbours (In and Bi), 11% is along the bonds and the rest across them. There were 2 runs, in which the phonons' mesh, the k-points and the Fermi surface's mesh stood for supercells of the following widths. At 13, 39 and 104 Å, a calculated phonon was imaginary, at 1.4i meV. At 13, 52 and 104 Å, a calculated phonon was imaginary, at 1.2i meV. For the linear response, the crystal was first relaxed again in PBEsol, where its volume is 1.6% smaller.", "The remaining notes are on the crystal's structure and ground state.", "Only estimates put some other structures of this formula higher, so one may still be lower. They rest on stored DFT results in the DFT code's r²SCAN, shifted by a fit to the scale of the DFT code's r²SCAN+rVV10. Only the shift depends on structures that a learned potential relaxed."]}, "run_times": {"this_property": ["PBEsol single point (6 atoms, 100 k-points): 5 s on 4 vCPUs (AMD EPYC).", "PBEsol relaxation, 2 runs (6 atoms): 10 s (294 k-points, 5 steps) and 15 s (648 k-points, 4 steps) on 4 vCPUs (AMD EPYC).", "PBEsol+SOC DFPT electron–phonon coupling with its ground state, Boltzmann resistivity and Eliashberg equations, completed despite an imaginary phonon, 2 runs (6 atoms, 18-point q-mesh, 9,216-point fine k- and q-mesh): 21 min (486 k-points) and 26 min (1,152 k-points) on 60 vCPUs (Intel Xeon).", "Together these used 47 vCPU-hours."]}}